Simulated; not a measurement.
{"formula": "ZnNiFe4O8", "space_group": "R3m", "property": "infrared spectrum", "method": {"name": "r²SCAN+U (U = 2.4 eV on Ni and 2.5 eV on Fe), from the harmonic vibrations at Γ and the Born charges, with those charges from Berry phases, and with the electronic permittivity in HSE06", "program": "dft", "known_error": "In our tests of r²SCAN on 200 measured infrared and Raman lines of 41 crystals, half of the frequencies were within 1.6% and nine in ten within 7%, soft ones worst, but no intensity was compared with a measurement; none of those tests was on a magnet."}, "notes": ["In our tests HSE06's electronic permittivity was 5% below the measured one in MnO, and 7 to 25% below PBEsol+U's in four oxides.", "By symmetry, the optical modes are 10A1 + 13E, seen in both Raman and infrared spectra; and 3A2, seen in neither.", "Only a few kinds of bond are examined in naming a mode's motion, so it may also stretch others.", "The lines are at their harmonic, transverse frequencies. Stability away from Γ wasn't calculated. Intensities are areas, averaged over directions and for a mole of the formula as it's written. A relative one has the largest as 100, and is null where symmetry forbids the line. Brackets give the direction of the field that is absorbed. Only the main shares of the kinetic energy are given.", "The remaining notes are on the crystal's structure and ground state.", "In our tests on oxides, the gap in r²SCAN with a U missed measured ones by 0.5 eV on average, and was about as often too wide as too narrow.", "r²SCAN+U can choose the wrong magnetic order, or give one to a crystal that really has none."], "caution": "Some of these results are doubtful; see the notes after them.", "values": {"infrared_active_lines": 23, "strongest_line_cm-1": 338, "its_intensity_km_per_mol": 2676, "total_intensity_km_per_mol": 10812, "highest_polar_longitudinal_frequency_cm-1": 684, "lines": [{"frequency_cm-1": 132, "symmetry": "A2", "relative_intensity": null, "raman_active": false, "kinetic_energy": "Fe 92%"}, {"frequency_cm-1": 141, "symmetry": "E (⊥ c)", "relative_intensity": 1, "raman_active": true, "kinetic_energy": "Fe 64%, Ni 24%"}, {"frequency_cm-1": 169, "symmetry": "A1 (∥ c)", "relative_intensity": 3, "raman_active": true, "kinetic_energy": "Zn 61%, Ni 22%"}, {"frequency_cm-1": 170, "symmetry": "E (⊥ c)", "relative_intensity": 0, "raman_active": true, "kinetic_energy": "Zn 54%, Fe 35%"}, {"frequency_cm-1": 198, "symmetry": "E (⊥ c)", "relative_intensity": 6, "raman_active": true, "kinetic_energy": "Fe 65%, Zn 15%"}, {"frequency_cm-1": 208, "symmetry": "A1 (∥ c)", "relative_intensity": 0, "raman_active": true, "kinetic_energy": "Fe 59%"}, {"frequency_cm-1": 218, "symmetry": "E (⊥ c)", "relative_intensity": 0, "raman_active": true, "kinetic_energy": "Fe 63%, Ni 32%"}, {"frequency_cm-1": 322, "symmetry": "E (⊥ c)", "relative_intensity": 12, "raman_active": true, "kinetic_energy": "O 98%"}, {"frequency_cm-1": 329, "symmetry": "A1 (∥ c)", "relative_intensity": 3, "raman_active": true, "kinetic_energy": "Fe 52%, Ni 32%"}, {"frequency_cm-1": 330, "symmetry": "A2", "relative_intensity": null, "raman_active": false, "kinetic_energy": "O 100%", "motion": "stretches Fe–O"}, {"frequency_cm-1": 338, "symmetry": "E (⊥ c)", "relative_intensity": 100, "raman_active": true, "kinetic_energy": "O 53%, Fe 42%", "motion": "stretches Fe–O"}, {"frequency_cm-1": 342, "symmetry": "E (⊥ c)", "relative_intensity": 15, "raman_active": true, "kinetic_energy": "O 57%, Fe 28%"}, {"frequency_cm-1": 349, "symmetry": "E (⊥ c)", "relative_intensity": 67, "raman_active": true, "kinetic_energy": "O 77%, Fe 18%", "motion": "stretches Fe–O"}, {"frequency_cm-1": 369, "symmetry": "A1 (∥ c)", "relative_intensity": 57, "raman_active": true, "kinetic_energy": "O 67%, Fe 18%"}, {"frequency_cm-1": 388, "symmetry": "E (⊥ c)", "relative_intensity": 4, "raman_active": true, "kinetic_energy": "O 84%"}, {"frequency_cm-1": 391, "symmetry": "A2", "relative_intensity": null, "raman_active": false, "kinetic_energy": "O 92%", "motion": "stretches Fe–O"}, {"frequency_cm-1": 399, "symmetry": "A1 (∥ c)", "relative_intensity": 3, "raman_active": true, "kinetic_energy": "Fe 90%"}, {"frequency_cm-1": 466, "symmetry": "A1 (∥ c)", "relative_intensity": 0, "raman_active": true, "kinetic_energy": "O 87%", "motion": "stretches Fe–O"}, {"frequency_cm-1": 475, "symmetry": "E (⊥ c)", "relative_intensity": 0, "raman_active": true, "kinetic_energy": "O 92%", "motion": "stretches Fe–O"}, {"frequency_cm-1": 485, "symmetry": "E (⊥ c)", "relative_intensity": 0, "raman_active": true, "kinetic_energy": "O 92%", "motion": "stretches Fe–O"}, {"frequency_cm-1": 522, "symmetry": "A1 (∥ c)", "relative_intensity": 49, "raman_active": true, "kinetic_energy": "O 86%", "motion": "stretches Fe–O"}, {"frequency_cm-1": 545, "symmetry": "E (⊥ c)", "relative_intensity": 80, "raman_active": true, "kinetic_energy": "O 88%", "motion": "stretches Fe–O"}, {"frequency_cm-1": 556, "symmetry": "A1 (∥ c)", "relative_intensity": 0, "raman_active": true, "kinetic_energy": "O 95%"}, {"frequency_cm-1": 591, "symmetry": "E (⊥ c)", "relative_intensity": 0, "raman_active": true, "kinetic_energy": "O 96%", "motion": "stretches Fe–O"}, {"frequency_cm-1": 661, "symmetry": "A1 (∥ c)", "relative_intensity": 0, "raman_active": true, "kinetic_energy": "O 97%", "motion": "stretches Fe–O"}, {"frequency_cm-1": 684, "symmetry": "A1 (∥ c)", "relative_intensity": 0, "raman_active": true, "kinetic_energy": "O 100%", "motion": "stretches Fe–O"}]}, "structure": {"cell": {"a": 5.959, "c": 14.468}, "sites": [["Zn", "3a", 0, 0, 0], ["Ni", "3a", 0, 0, 0.3774], ["Fe", "3a", 0, 0, 0.7553], ["Fe", "9b", 0.1647, 0.8353, 0.2118], ["O", "3a", 0, 0, 0.136], ["O", "3a", 0, 0, 0.6224], ["O", "9b", 0.1596, 0.8404, 0.4655], ["O", "9b", 0.1783, 0.8217, 0.9555]], "relaxed_in": "r²SCAN+U (U = 2.4 eV on Ni and 2.5 eV on Fe)", "starting_structure": "a calculated one from the Materials Project"}, "ground_state": {"method": "r²SCAN+U", "program": "dft", "energy_above_hull_meV_per_atom": 8, "magnetic_order": "ferrimagnetic"}, "notes_on_the_results": {"notes": ["The second strongest line, at 545 cm⁻¹, is 80% as strong as the strongest, so a small error could make them change places.", "The Born charges, as means over directions and each element's atoms, are 2.37 for Zn, 1.79 for Ni, 3.49 for Fe and −2.27 for O. A line's dipole needn't follow from the mean Born charges, since their principal values run from 1.54 to 2.29 for Ni, from 2.82 to 4.31 for Fe and from −3.09 to −1.69 for O."]}, "run_times": {"this_property": ["r²SCAN+U finite-difference Γ-point phonons with their ground state (14 atoms, 5×5×5 k-mesh, spin-polarised): 3.5 min on 16 vCPUs (AMD EPYC).", "r²SCAN+U single point with Berry-phase polarisation, 17 runs (14 atoms, 5×5×5 k-mesh, spin-polarised): 17 to 37 s each on 4 vCPUs (AMD EPYC), summing to 9.4 min.", "r²SCAN+U single point with Berry-phase polarisation, 6 runs (14 atoms, 5×5×5 k-mesh, spin-polarised): 12 to 21 s each on 16 vCPUs (AMD EPYC), summing to 1.8 min.", "HSE06 single point (14 atoms, 3×3×3 k-mesh, spin-polarised): 22 s on 16 vCPUs (AMD EPYC).", "HSE06 DFPT permittivity and Born charges with their ground state (14 atoms, 3×3×3 k-mesh, further k-points of its own for the field's response, spin-polarised): 4.3 min on 16 vCPUs (AMD EPYC).", "Together these used 3.3 vCPU-hours."]}}